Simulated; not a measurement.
{"formula": "BeO", "space_group": "I4/m", "property": "band gap", "method": {"name": "HSE06, without phonons or spin–orbit coupling, but for the values that name the coupling", "program": "dft", "known_error": "In our tests on four oxides of alkali or alkaline-earth metals to which it gave over 4 eV, HSE06 was 1.0 to 1.7 eV narrower than the measured band gap."}, "notes": ["In hindsight, the tests on four oxides probably overstate HSE06's error by about a fifth, since for Li₂O and CaO they set its indirect gap against a measured one that is probably direct. With its direct gaps for those two, HSE06 is about 0.8 to 1.35 eV too narrow."], "caution": "The crystal's structure or ground state is in some doubt; see the notes after the results.", "values": {"band_gap_eV": 8.39, "gap_type": "direct", "valence_top_at": "Γ", "conduction_bottom_at": "Γ", "least_direct_gap_eV": 8.39, "band_gap_with_spin_orbit_eV": 8.39}, "measured": ["Measured on BeO (adamantine): band gap 10.5 eV (300 K).", "Measured on BeO (wurtzite, P63mc): band gap 10.6 eV.", "Measured on BeO (P63mc): band gap 10.5 eV.", "Measured on BeO (P63mc): band gap 10.6 eV."], "structure": {"cell": {"a": 6.786, "c": 2.763}, "sites": [["Be", "8h", 0.1292, 0.2959, 0], ["O", "8h", 0.1035, 0.718, 0]], "relaxed_in": "r²SCAN", "starting_structure": "a calculated one from the Alexandria database"}, "ground_state": {"method": "r²SCAN", "program": "dft", "energy_above_hull_meV_per_atom": 104, "band_gap_eV": 7.23, "magnetic_order": "none"}, "notes_on_the_results": {"notes": ["Spin–orbit coupling doesn't change the gap in r²SCAN on this structure, and so is taken not to change HSE06's.", "The remaining notes are on the crystal's structure and ground state.", "The crystal lies 104 meV per atom above another structure of this formula, a measured one (COD 9008861) in space group P6_3mc."]}, "run_times": {"this_property": ["HSE06 single point with band energies (8 atoms, 81 k-points, bands at 4 k-points): 7 s on 16 vCPUs (AMD EPYC).", "r²SCAN+SOC single point with band energies (8 atoms, 160 k-points, with a search for the band edges over many further k-points): 6 s on 16 vCPUs (AMD EPYC).", "Together these used 3.5 vCPU-minutes.", "Of these, the runs added for a study of the band edges with spin–orbit coupling (methods run: r²SCAN+SOC) used 96 vCPU-seconds.", "A calculation may also rest on runs that weren't added for it."]}}